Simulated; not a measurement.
{"formula": "Fe2Co", "space_group": "Cmmm", "property": "Bader charges", "method": {"name": "r²SCAN, with Bader's analysis of the density", "program": "our DFT code", "known_error": "In our tests on over 100 crystals, our DFT code's and VASP's mean charges of an element differed by 0.01 e in the median, and by about 0.3 e at most, in perchlorates, where our DFT code's match a calculation with all the electrons."}, "notes": ["Sites are numbered by element in the order of the structure's list, and are given only where an element's atoms differ by 0.05 e or more.", "A Bader charge is not an oxidation state: in a salt it's usually smaller, and in an alloy it also counts how the atoms share the space.", "Our own script averages the atoms' charges, and gives any maximum of the density on a bond between two like atoms of a non-metal or metalloid to those atoms.", "Electrons between the atoms, as in an electride, count as an atom's unless the density has a maximum there.", "The remaining notes are on the crystal's structure and ground state.", "r²SCAN puts the magnetic metals Cr, Fe and Co too low in energy beside many of their compounds, so one that has been made can seem unstable, most of all where that element is among its competing phases.", "r²SCAN can give a metal moments that are too large, or that the real one lacks, and can choose the wrong order."], "structure": {"cell": {"a": 4.018, "b": 12.074, "c": 2.824}, "sites": [["Fe", "2a", 0, 0, 0], ["Fe", "2c", 0.5, 0, 0.5], ["Fe", "4i", 0, 0.3323, 0], ["Co", "4j", 0, 0.1669, 0.5]], "relaxed_in": "r²SCAN", "starting_structure": "a calculated one from the Alexandria database"}, "values": {"mean_charges_e": {"Fe": 0.13, "Co": -0.26}, "charges_of_unlike_sites_e": {"Fe1": 0.14, "Fe2": -0.02, "Fe3": 0.2}, "mean_basin_volumes_Å3": {"Fe": 11.2, "Co": 11.9}}, "ground_state": {"method": "r²SCAN", "program": "our DFT code", "energy_above_hull_meV_per_atom": 2, "magnetic_order": "ferromagnetic"}, "run_times": {"this_property": ["Our DFT code, r²SCAN single point with Bader charges (6 atoms, 1,152 k-points, spin-polarised): 53 s on 4 vCPUs (AMD EPYC)."]}}